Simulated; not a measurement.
{"material": "amorphous Al₈₅Si₁₅ oxide", "family": "optical oxide films and glasses", "design": {"base": "Al", "second": "Si", "second_percent": 15, "third": null, "third_percent": 0, "fourth": null, "fourth_percent": 0}, "nominal_atomic_percent": {"Al": 33.01, "O": 61.17, "Si": 5.83}, "method": "The learned potential PET-MAD-S 1.6 cooled 6 melts of about 103 atoms (starting temperature 3100 to 3400 K) at 70 to 210 K/ps, with its pressure corrected to DFT's, to 45% of their starting temperature, and then to 300 K in a few ps. r²SCAN+rVV10 then relaxed each glass's atoms and volume at 0 K. Springs kept the hot anions from pairing. So fast a quench leaves more disorder than a real glass has, and the composition may really crystallise or unmix. VASP then calculated the cells in r²SCAN+rVV10 at one k-point, without spin. A cell counts as relaxed if no force is over 0.15 eV/Å. A learned potential proposes how the ions follow a strain or a field, and directions in which it slides are pinned. That can leave one cell's modulus a fifth too high. The moduli are Voigt's averages, an upper bound. Neighbours are counted within 1.32 times the cation's usual distance to its three nearest anions, and their means are over the cations. The mean bond length averages each kind of bond's median. The formation energy is from the elements' crystals and molecules, whose runs had their own cutoff and k-meshes, with no correction. The electrons' responses are plain r²SCAN's. The spectrum is of independent electrons on a finer mesh, with the empty bands raised by HSE06's shift. Tauc's line is fitted where α is 30,000 to 200,000 per cm, and no gap is given where it ends well below the cells' lowest transitions. The index is at 633 nm, from ε∞ in a finite field, with that spectrum's dispersion.", "check_against_measurements": {"summary": "Against measurements on dense films and bulk glasses of oxides and oxynitrides, this method's mean error, and its root-mean-square error in a change, were: density 1% low and 5% (45 cases); Young's modulus 18% low and 21% (29 cases); index 1% high and 3% (34 cases); dielectric constant κ 3% low and 37% (76 cases); Tauc gap 13% low and 23% (31 cases, and 1 with no value). Over amorphous materials of all sorts, they were 1% high and 2% for 50 bond lengths, and 1% high and 13% for 53 coordination numbers. No formation energy or thermal conductivity was compared.", "properties": {"density": {"bar": "met", "least_change_taken_as_resolved": "12%"}, "Young's modulus": {"bar": "missed, with an error in a change of 21% (23% among films), against a bar of 11% and 64% for predicting no change", "least_change_taken_as_resolved": "26%"}, "refractive index": {"bar": "missed, with an error in a change of 4.1% among films, against a bar of 3.5% and 19% for predicting no change", "least_change_taken_as_resolved": "7%"}, "dielectric constant κ": {"bar": "missed, with an error in a change of 37% (45% among films), against a bar of 15% and 90% for predicting no change", "least_change_taken_as_resolved": "57%"}, "Tauc gap": {"bar": "missed, with an error in a change of 23%, against a bar of 9% and 39% for predicting no change", "least_change_taken_as_resolved": "26%"}, "mean bond length": {"bar": "missed, with an error in a change of 2.7% among films, against a bar of 2% and 22% for predicting no change", "least_change_taken_as_resolved": "4%"}, "mean coordination number": {"bar": "missed, with an error in a change of 13% (15% among films), against a bar of 10% and 69% for predicting no change", "least_change_taken_as_resolved": "17%"}}}, "density_g_per_cm3": {"mean": 3.058, "standard_error": 0.045, "cells": 6}, "youngs_modulus_gpa": {"mean": 140.975, "standard_error": 8.343, "cells": 6}, "refractive_index": {"mean": 1.659, "standard_error": 0.008, "cells": 4}, "static_dielectric_constant": {"mean": 8.495, "standard_error": 0.348, "cells": 4}, "tauc_gap_ev": {"mean": 5.673, "standard_error": 0.081, "cells": 4}, "mean_coordination": {"mean": 4.538, "standard_error": 0.059, "cells": 6}, "mean_bond_length_angstrom": {"mean": 1.789, "standard_error": 0.004, "cells": 6}, "formation_energy_ev_per_atom": {"mean": -3.167, "standard_error": 0.005, "cells": 6}, "reuss_lower_bound_on_youngs_modulus_gpa": 132.164, "neighbours": {"Al": {"O": {"number": 4.623, "median_distance_angstrom": 1.814}}, "O": {"Al": {"number": 2.495, "median_distance_angstrom": 1.814}, "Si": {"number": 0.386, "median_distance_angstrom": 1.633}}, "Si": {"O": {"number": 4.056, "median_distance_angstrom": 1.633}}}, "spectrum": {"note": "Near and below the gap it includes the defect states that so fast a quench leaves.", "photon_energy_ev": [4.7, 5.2, 5.7, 6.2, 6.7, 7.2, 7.7, 8.2, 8.7], "epsilon_2": [0.0, 0.003, 0.016, 0.065, 0.171, 0.323, 0.496, 0.705, 0.883]}, "notes_on_the_results": {"remarks": ["1 of the 6 melts showed Bragg peaks at first, and ended amorphous only when cooled again, faster.", "HSE06's highest filled and lowest empty levels at Γ, which may be a defect's, lie 5.18, 5.41, 5.37, 5.48 eV apart in the cells. It puts the six levels on each side of the gap 1.14 eV further apart, on average, than r²SCAN does.", "Tauc's line is fitted to the cells' mean r²SCAN spectrum of independent electrons, raised by that much, where α is 30,000 to 200,000 cm⁻¹. α first reaches 10,000 cm⁻¹ at 6.20 eV and 100,000 cm⁻¹ at 7.70 eV.", "The cells' own indices are 1.638, 1.679, 1.657, 1.661, and those cells' mean density is 3.100 g/cm³."]}, "run_times": ["melt and quench on the learned potential PET-MAD-S 1.6 (with VASP's single points, to correct its pressure), 6 runs (103 atoms): 5,962 to 10,092 s each on 4 vCPUs (AMD EPYC).", "r²SCAN+rVV10 relaxation in VASP, 6 runs (103 atoms): 171 to 419 s each on 16 vCPUs (AMD EPYC, Intel Xeon).", "r²SCAN response to a field in VASP, 4 runs (103 atoms): 480 to 955 s each on 16 vCPUs (AMD EPYC, Intel Xeon).", "r²SCAN+rVV10 force constants in VASP, 4 runs (103 atoms): 347 to 549 s each on 16 vCPUs (AMD EPYC, Intel Xeon).", "r²SCAN+rVV10 elastic constants in VASP, 6 runs (103 atoms): 392 to 1,316 s each on 16 vCPUs (AMD EPYC, Intel Xeon).", "HSE06 levels in VASP, 4 runs (103 atoms): 122 to 162 s each on 16 vCPUs (AMD EPYC).", "r²SCAN optical spectrum in VASP, 4 runs (103 atoms): 324 to 631 s each on 16 vCPUs (AMD EPYC).", "r²SCAN response to a field in VASP (again, by damped steps, as the Born charges had missed their sum rule) (103 atoms): 1,265 s on 16 vCPUs (AMD EPYC)."]}